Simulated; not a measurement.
{"formula": "Ni2PtUO8", "space_group": "Cmmm", "property": "orbital make-up of the electronic states", "method": {"name": "r²SCAN+U (U = 2.4 eV on Ni and 1 eV on uranium), with Löwdin's projections of the states", "program": "dft", "known_error": "We haven't tested it with a U on an f shell, and without a U another choice of orbitals often changes a share by 10 to 60% of itself, and typically moves a centre by 0.1 eV, or by 0.3 for an early metal's d and 0.7 for a metal's p."}, "notes": ["The DFT code projects the states on free atoms' orbitals, made orthogonal by Löwdin's method, and our own script averages over energy, so counts and shares are approximate.", "A shell's centre is the mean energy of the middle 80% of its filled states, over all its element's atoms, and its marks are the means around their 10% and 90% points. Its count includes its share of the bonds, so a formally empty shell has one too.", "What a shell has below the lowest energy that is counted, as in the 2s bands of N, O and F, is left out, so its count can be short.", "Energies are from the Fermi level, and states are counted down to −12 eV. A shell may have gaps between its marks, so its centre is a mean and needn't be a level. Weight in a distant band can pull a mark far out, and the centre too.", "The U lowers the filled states of the shell that it acts on and raises the empty ones, so these figures depend on its size.", "In reality the 5f states of U are much changed by spin–orbit coupling and by correlation, which are left out, so their figures are only a rough guide.", "Densities of states are of both spins, and are converged to about 5%, except beside narrow peaks and in dips. Those at the Fermi level are averaged over about 0.1 eV, so beside a steep edge they take in its tail.", "The rest of the states lies in shells that aren't named, such as most elements' outer s, or in no orbital, as between the atoms. Most metals' empty p shells aren't projected on, so their neighbours' counts and shares take in part of that weight.", "The d shell of U is wide enough to take in part of the neighbours' states, so its weight in the filled states and at the Fermi level can be too high.", "These states are calculated without spin–orbit coupling, which would split Pt 5d.", "The remaining notes are on the crystal's structure and ground state.", "r²SCAN+U can choose the wrong magnetic order, or give one to a crystal that really has none."], "caution": "The crystal's structure or ground state is in some doubt; see the notes after the results.", "structure": {"cell": {"a": 6.423, "b": 6.676, "c": 6.315}, "sites": [["Ni", "4k", 0, 0, 0.2385], ["Pt", "2b", 0.5, 0, 0], ["U", "2c", 0.5, 0, 0.5], ["O", "4g", 0.2011, 0, 0], ["O", "4h", 0.1914, 0, 0.5], ["O", "8n", 0, 0.302, 0.2376]], "relaxed_in": "r²SCAN+U (U = 2.4 eV on Ni and 1 eV on uranium)", "starting_structure": "a calculated one from the Alexandria database"}, "values": {"filled_shells": {"Ni 3d": {"electrons_per_atom": 8.1, "centre_eV": -3.13, "lower_mark_eV": -5.6, "upper_mark_eV": -1.3}, "Pt 5d": {"electrons_per_atom": 7.3, "centre_eV": -4.83, "lower_mark_eV": -7.1, "upper_mark_eV": -0.9}, "U 6d": {"electrons_per_atom": 1.6, "centre_eV": -4.49, "lower_mark_eV": -6.7, "upper_mark_eV": -2.1}, "U 5f": {"electrons_per_atom": 2.5, "centre_eV": -2.5, "lower_mark_eV": -4.8, "upper_mark_eV": -0.8}, "O 2p": {"electrons_per_atom": 4.7, "centre_eV": -3.34, "lower_mark_eV": -6.4, "upper_mark_eV": -0.9}}, "states_at_the_fermi_level_per_eV_per_atom": 0.15, "mean_states_per_eV_per_atom_in_ranges_from_the_fermi_level": {"−1.5 to 0 eV": 0.66, "−0.3 to 0 eV": 0.23, "0 to 0.3 eV": 0.16, "0 to 1.5 eV": 0.11}, "shares_at_the_fermi_level_percent": {"O 2p": 61, "Pt 5d": 15, "Ni 3d": 14, "U 5f": 5, "the rest": 5}, "states_at_the_fermi_level_per_eV_per_atom_of_its_element": {"Ni 3d": 0.12, "Pt 5d": 0.26, "U 6d": 0.006, "U 5f": 0.083, "O 2p": 0.14}}, "ground_state": {"method": "r²SCAN+U", "program": "dft", "energy_above_hull_meV_per_atom": 52, "magnetic_order": "ferromagnetic"}, "notes_on_the_results": {"notes": ["Within 1.5 eV of the Fermi level the density of states, per eV and atom and averaged over about 0.1 eV, is highest (0.99) at the lower end of that range. Within 1.5 eV of the Fermi level it is lowest (0.000) at +1.25 eV.", "The remaining notes are on the crystal's structure and ground state.", "The electrons with a U may settle in several states, and this is the lowest that a search found in this cell.", "The crystal comes out as a metal with its U, which suits insulators: a U favours moments, and an order of charges or orbitals that would open a gap can be missed."]}, "run_times": {"this_property": ["r²SCAN+U single point with density of states (12 atoms, 384 k-points, 2,156-point k-mesh for the density of states, spin-polarised): 1.8 min on 16 vCPUs (Intel Xeon)."]}}